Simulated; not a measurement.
{"formula": "Ti5Co4Rh", "space_group": "P4/mmm", "property": "plasma frequency and Fermi velocity", "method": {"name": "r²SCAN", "program": "The DFT code and BoltzTraP2 26.3.1", "known_error": "In our tests on 28 metals, its plasma frequencies missed the measured ones by 13% in the median and were mostly too high, most of all in the magnets Fe and FeSn, at 1.7 and 2.6 times the measured."}, "notes": ["BoltzTraP2 interpolated the bands from 3472 irreducible k-points. The sums over the Fermi surface are at 300 K, without spin–orbit coupling. The plasma frequency is Drude's, unscreened. All electrons are taken to have one mean free path λ, which isn't calculated. Correlations that make electrons heavier are left out.", "These are the figures of the magnetic order that is given, and can change much with that order.", "The remaining notes are on the crystal's structure and ground state.", "r²SCAN puts the magnetic metals Cr, Fe and Co too low in energy beside many of their compounds, so one that has been made can seem unstable, most of all where that element is among its competing phases.", "r²SCAN can give a metal moments that are too large, or that the real one lacks, and can choose the wrong order."], "caution": "The crystal's structure or ground state is in some doubt; see the notes after the results.", "values": {"plasma_frequency_eV": 3.3, "rms_fermi_velocity_1e5_m_per_s": 3.14, "resistivity_times_mean_free_path_1e-16_ohm_m2": 15.0, "lowest_plasma_frequency_eV": 1.53, "highest_plasma_frequency_eV": 3.89, "resistivity_times_mean_free_path_along_best_axis_1e-16_ohm_m2": 10.9, "resistivity_times_mean_free_path_along_worst_axis_1e-16_ohm_m2": 57.9}, "structure": {"cell": {"a": 2.995, "c": 15.197}, "sites": [["Ti", "1a", 0, 0, 0], ["Ti", "2g", 0, 0, 0.1963], ["Ti", "2g", 0, 0, 0.3924], ["Co", "2h", 0.5, 0.5, 0.0976], ["Co", "2h", 0.5, 0.5, 0.2958], ["Rh", "1d", 0.5, 0.5, 0.5]], "relaxed_in": "r²SCAN", "starting_structure": "a calculated one from the Alexandria database"}, "ground_state": {"method": "r²SCAN", "program": "dft", "energy_above_hull_meV_per_atom": 1, "magnetic_order": "antiferromagnetic", "kind_of_order_is_decided_in_this_method": false}, "notes_on_the_results": {"notes": ["The plasma frequency is 3.89 eV in the ab plane and 1.53 along c, with a root mean square of 3.30. On their own k-mesh, these sums have 0.58 states per eV and atom at the Fermi level.", "The resistivity times λ is 10.9 × 10⁻¹⁶ Ω m² in the ab plane and 57.9 along c, with a harmonic mean of 15.0.", "The remaining notes are on the crystal's structure and ground state.", "The magnetic order is undecided, since the lowest states are too close to rank with confidence."]}, "run_times": {"this_property": ["r²SCAN single point with band energies, 32 runs (20 atoms, 338 k-points, spin-polarised): from 43 s (bands at 45 k-points) to 1.9 min (bands at 289 k-points) on 16 vCPUs (AMD EPYC), summing to 42 min.", "BoltzTraP2, band interpolation and Boltzmann transport, 5 runs (20 atoms, 26 bands): from 5 s (45 irreducible k-points) to 30 s (1,380 irreducible k-points) on 4 vCPUs (AMD EPYC), summing to 60 s.", "BoltzTraP2, band interpolation and Boltzmann transport (20 atoms, 26 bands, 3,472 irreducible k-points): 97 s on 32 vCPUs (AMD EPYC).", "Together these used 12 vCPU-hours."]}}